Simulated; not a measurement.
{"formula": "Fe5Co6Al", "space_group": "Immm", "property": "surface energy and work function", "of": {"face": "(0 1 1)", "termination": "half a plane of Al, with Co at 0.43 Å beneath it as cut"}, "method": {"name": "r²SCAN on a slab", "program": "dft", "known_error": "In our r²SCAN tests on four faces of Fe and Ni, work functions were 0.25 to 1.0 eV too low, and Fe's mean surface energy matched measurement; other magnets' are untested."}, "notes": ["The slab was started in the crystal's magnetic order, and no other was tried at the face.", "The surface stress is rough: in our test on one face of a metal, it went from 0.8 to 1.9 N/m with the mesh and the thickness.", "The moments are sizes, for each element's outermost atoms, however deep those lie. Each is within a sphere whose radius is about 0.4 of its atom's shortest bond, so a change in that bond at the face changes the value by that alone.", "The cut leaves half of one plane on each side, and a face that ends in a whole plane can have very different values.", "The slab is bare and stoichiometric. A learned potential (PET-OMat) chose its cut and starting positions, from which r²SCAN relaxed it. A reconstruction may have been missed, and no other thickness was tried.", "The remaining notes are on the crystal's structure and ground state.", "r²SCAN puts the magnetic metals Cr, Fe and Co too low in energy beside many of their compounds, so one that has been made can seem unstable, most of all where that element is among its competing phases.", "r²SCAN can give a metal moments that are too large, or that the real one lacks, and can choose the wrong order."], "values": {"surface_energy_J_per_m2": 2.89, "work_function_eV": 4.05, "tensile_surface_stress_averaged_over_directions_N_per_m": 2.1, "outer_atoms_move_out_from_slab_middle_A": {"Al": -0.11}, "moment_within_spheres_of_topmost_atoms_μB": {"Co": 1.99, "Fe": 3.16}, "their_moment_within_spheres_in_the_crystal_μB": {"Co": 1.84, "Fe": 3.06}}, "structure": {"cell": {"a": 4.015, "b": 5.678, "c": 12.056}, "sites": [["Fe", "2a", 0, 0, 0], ["Fe", "4i", 0, 0, 0.3353], ["Fe", "4j", 0.5, 0, 0.1671], ["Co", "4h", 0, 0.2561, 0.5], ["Co", "8l", 0, 0.2468, 0.169], ["Al", "2d", 0.5, 0, 0.5]], "relaxed_in": "r²SCAN", "starting_structure": "a calculated one from the Alexandria database", "slab": {"atoms": 48, "thickness_A": 10.3, "surface_cell": {"a": 4.02, "b": 13.33, "gamma": 90.0}}}, "ground_state": {"method": "r²SCAN", "program": "dft", "energy_above_hull_meV_per_atom": 1, "magnetic_order": "ferromagnetic"}, "notes_on_the_results": {"notes": ["The cut breaks 29.9 Fe–Co (2.44 to 2.47 Å), 15.0 Co–Al (2.48 to 2.49 Å), 15.0 Co–Co (2.80 to 2.88 Å), 11.2 Fe–Al (2.82 to 2.84 Å) and 7.5 Fe–Fe (2.84 Å) bonds per nm², for the two new faces together.", "Another cut of this face gives 2.89 J/m², as the mean of its two sides.", "Another cut of this face gives 2.92 J/m², as the mean of its two sides."]}, "run_times": {"this_property": ["The learned potential PET-OMat, first guess at the structure, which DFT may not use (12 atoms): 11 s on 4 vCPUs (AMD EPYC).", "The learned potential PET-OMat, screening and relaxations of candidate slabs, 3 runs (at most 96 atoms): from 22 s (1 face) to 2.6 min (14 faces) on 16 vCPUs (Intel Xeon), summing to 3.6 min.", "r²SCAN relaxation in a fixed cell, 4 runs (spin-polarised, cell with vacuum): from 1.9 min (72 atoms, 21 k-points, 4 steps) to 18 min (48 atoms, 30 k-points, 5 steps) on 16 vCPUs, summing to 26 min.", "r²SCAN relaxation in a fixed cell (24 atoms, 63 k-points, spin-polarised, cell with vacuum, 5 steps): 2.6 min on 4 vCPUs (Intel Xeon 6975P-C).", "r²SCAN single point, 8 runs (spin-polarised): from 2.1 min (12 atoms, 1,456 k-points) to 7.6 min (48 atoms, 56 k-points, cell with vacuum) on 16 vCPUs, summing to 32 min.", "r²SCAN single point (24 atoms, 140 k-points, spin-polarised, cell with vacuum): 6 s on one H100 GPU.", "r²SCAN single point (12 atoms, 1,540 k-points, spin-polarised): 13 min on 4 vCPUs (Intel Xeon Platinum 8259CL).", "Together these used 17 vCPU-hours and 6 s of an H100.", "These runs were for 5 cuts of its faces together."]}}